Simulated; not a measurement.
{"formula": "SrPd5In7", "space_group": "Imm2", "property": "relaxed structure and formation energy", "method": {"name": "r²SCAN", "program": "dft", "known_error": "On alloys and other crystals with few anions or none in our tests, it missed measured formation enthalpies by 0.05 eV per atom and volumes by 1.5% on average. Its competing phases and elements may have used any of our builds. Put on one zero, their energies agreed within 0.13 meV per atom in nine of ten, but about one magnetic run in fifty ended in another state."}, "notes": ["A learned potential took the relaxation's first steps, and DFT finished it. No distortion of lower symmetry was looked for, except any that an order of spins or orbitals brings, so the crystal may be unstable against one.", "The hull is built from a list of measured and predicted phases of these elements, in the same method. Most of those were relaxed by a learned potential and then loosely by DFT, which in a few left the potential's cell as it was.", "In our tests the cohesive energies of 22 transition metals missed by 0.4 eV per atom on average, and a compound carries its elements' errors in proportion.", "The states at the Fermi level are averaged over about 0.1 eV.", "A label such as Pd1 counts that element's sites, in the structure's order.", "The formation energy is relative to fcc Sr (ferromagnetic in r²SCAN, unlike the real metal; the moments lower that metal by about 8 meV per Sr atom), fcc Pd (ferromagnetic in r²SCAN, unlike the real metal; the moments lower that metal by about 10 meV per Pd atom) and tetragonal In.", "Our list of phases has no other structure of this formula, so none was compared."], "structure": {"cell": {"a": 5.744, "b": 9.719, "c": 9.419}, "sites": [["Sr", "2a", 0, 0, 0], ["Pd", "2b", 0, 0.5, 0.2706], ["Pd", "8e", 0.2463, 0.2609, 0.7478], ["In", "2a", 0, 0, 0.3539], ["In", "2a", 0, 0, 0.6626], ["In", "2b", 0, 0.5, 0.7356], ["In", "4d", 0, 0.3013, 0.4862], ["In", "4d", 0, 0.3433, 0.0188]], "relaxed_in": "r²SCAN", "before_relaxation": {"source": "a calculated one from the Alexandria database", "space_group": "Imm2", "cell": {"a": 5.801, "b": 9.813, "c": 9.489}, "sites": [["Sr", "2a", 0, 0, 0], ["Pd", "2b", 0, 0.5, 0.2684], ["Pd", "8e", 0.2466, 0.2606, 0.7452], ["In", "2a", 0, 0, 0.3532], ["In", "2a", 0, 0, 0.6624], ["In", "2b", 0, 0.5, 0.7334], ["In", "4d", 0, 0.3017, 0.4842], ["In", "4d", 0, 0.3426, 0.015]]}}, "values": {"formation_energy_eV_per_atom": -0.546, "energy_above_hull_meV_per_atom": 64, "cohesive_energy_eV_per_atom": 3.55, "band_gap_eV": 0.0, "states_at_fermi_level_per_eV_per_atom": 0.44, "unenhanced_sommerfeld_coefficient_mJ_per_K2_per_mol_of_atoms": 1.04, "density_g_per_cm3": 8.99, "volume_Å3_per_atom": 20.22, "magnetic_order": "none", "dimensions_of_bonding": 3, "is_polar": true, "nearest_neighbours_Å": {"Pd–In": 2.72, "In–In": 2.91, "Sr–In": 3.18}, "neighbours": {"Sr": "10 In at 3.18 to 3.63 Å and 10 Pd (2 at 3.59, 4 at 3.60 and 4 at 3.75 Å)", "Pd1": "6 In (2 at 2.80, 2 at 2.82 and 2 at 3.05 Å), 4 Pd at 2.93 Å and 2 Sr at 3.59 Å [distorted icosahedron]", "Pd2": "7 In at 2.72 to 3.03 Å, 3 Pd (1 at 2.83, 1 at 2.91 and 1 at 2.93 Å) and 2 Sr at 3.60 and 3.75 Å [icosahedron]", "In1": "9 In (5 at 2.91 to 3.18 and 4 at 3.60 Å), 4 Pd at 2.92 Å and 1 Sr at 3.33 Å", "In2": "7 In (1 at 2.91, 2 at 3.37 and 4 at 3.52 Å), 6 Pd (4 at 3.01 and 2 at 3.05 Å) and 1 Sr at 3.18 Å", "In3": "4 Pd at 2.72 Å, 6 In (2 at 3.04, 2 at 3.07 and 2 at 3.08 Å) and 2 Sr at 3.63 Å [distorted icosahedron]", "In4": "5 Pd (2 at 2.74, 1 at 2.80 and 2 at 2.87 Å), 5 In at 3.04 to 3.37 Å and 2 Sr at 3.46 Å", "In5": "5 Pd (2 at 2.79, 1 at 2.82 and 2 at 3.03 Å), 8 In at 3.05 to 3.60 Å and 1 Sr at 3.34 Å"}, "lowest_mixture_of_other_formulas": [{"formula": "Pd2In3", "space_group": "P-3m1", "share_of_atoms": 0.641, "formation_energy_eV_per_atom": -0.556, "structure_is_from": "the Materials Project"}, {"formula": "SrPdIn2", "space_group": "Cmcm", "share_of_atoms": 0.205, "formation_energy_eV_per_atom": -0.697, "structure_is_from": "the Materials Project"}, {"formula": "SrPd3In2", "space_group": "P6mm", "share_of_atoms": 0.154, "formation_energy_eV_per_atom": -0.719, "structure_is_from": "our own calculations"}], "energy_above_that_mixture_meV_per_atom": 64}, "notes_on_the_results": {"notes": ["No lower state came from starting with parallel spins."]}, "run_times": {"relaxation_and_ground_state": ["The learned potential PET-MAD, first guess at the structure, which DFT may not use (13 atoms): 9 s on 4 vCPUs (AMD EPYC).", "r²SCAN single point, 2 runs (13 atoms): 16 s (144 k-points, light settings) and 33 s (32 k-points, spin-polarised) on 4 vCPUs.", "r²SCAN single point, 3 runs (13 atoms): from 11 s (360 k-points) to 27 s (144 k-points, spin-polarised, light settings) on 16 vCPUs, summing to 50 s.", "r²SCAN relaxation (13 atoms, 160 k-points, 4 steps): 10 s on 16 vCPUs (AMD EPYC).", "r²SCAN single point with band energies (13 atoms, 180 k-points, bands at 136 k-points): 24 s on 16 vCPUs (AMD EPYC).", "Together these used 26 vCPU-minutes."]}}